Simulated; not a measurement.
{"formula": "Cs2TcI6", "space_group": "Fm-3m", "property": "band gap", "method": {"name": "HSE06, without phonons or spin–orbit coupling", "program": "dft", "known_error": "In our one test on a magnet of a 4d or 5d metal HSE06's gap was about 2 eV wider than the measured one, and in 44 magnetic insulators of 3d metals it missed by 0.7 eV on average."}, "notes": ["Whether the gap is direct is judged in the zone of the magnetic cell, which is twice as large as the crystal's primitive cell and folds its bands.", "Spin–orbit coupling, which is left out, may change this gap.", "The remaining notes are on the crystal's structure and ground state.", "r²SCAN+rVV10 can choose the wrong magnetic order, or give one to a crystal that really has none."], "caution": "The crystal's structure or ground state is in some doubt; see the notes after the results.", "values": {"band_gap_eV": 1.8, "gap_type": "direct", "least_direct_gap_eV": 1.8, "band_gap_with_spin_orbit_eV": null}, "structure": {"cell": {"a": 11.39}, "sites": [["Cs", "8c", 0.25, 0.25, 0.25], ["Tc", "4a", 0, 0, 0], ["I", "24e", 0.241, 0, 0]], "relaxed_in": "r²SCAN+rVV10", "starting_structure": "a calculated one from the Materials Project"}, "ground_state": {"method": "r²SCAN+rVV10", "program": "dft", "energy_above_hull_meV_per_atom": 0, "band_gap_eV": 1.1, "band_gap_with_spin_orbit_eV": 0.97, "magnetic_order": "antiferromagnetic"}, "notes_on_the_results": {"notes": ["HSE06 with spin–orbit coupling isn't set up here for magnets. The change that the coupling makes in r²SCAN+rVV10 would leave a gap of 1.66 eV, but what it does to this partly filled shell there needn't hold in HSE06.", "The remaining notes are on the crystal's structure and ground state.", "The ground state's band edges weren't searched for again with spin–orbit coupling, so its gap with that may be too wide."]}, "run_times": {"this_property": ["HSE06 single point with band energies (18 atoms, 18 k-points, bands at 4 k-points, spin-polarised): 86 s on 32 vCPUs (Intel Xeon)."]}}